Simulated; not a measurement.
{"formula": "PdIrSe4", "space_group": "P2/m", "property": "plasma frequency and Fermi velocity", "method": {"name": "r²SCAN+rVV10", "program": "The DFT code and BoltzTraP2 26.3.1", "known_error": "In our tests on 28 metals, its plasma frequencies missed the measured ones by 13% in the median and were mostly too high, most of all in the magnets Fe and FeSn, at 1.7 and 2.6 times the measured."}, "notes": ["BoltzTraP2 interpolated the bands from 1278 irreducible k-points. The sums over the Fermi surface are at 300 K, without spin–orbit coupling. The plasma frequency is Drude's, unscreened. All electrons are taken to have one mean free path λ, which isn't calculated. Correlations that make electrons heavier are left out."], "values": {"plasma_frequency_eV": 3.49, "rms_fermi_velocity_1e5_m_per_s": 5.77, "resistivity_times_mean_free_path_1e-16_ohm_m2": 24.7, "lowest_plasma_frequency_eV": 2.52, "highest_plasma_frequency_eV": 4.28, "resistivity_times_mean_free_path_along_best_axis_1e-16_ohm_m2": 18.6, "resistivity_times_mean_free_path_along_worst_axis_1e-16_ohm_m2": 38.9}, "structure": {"cell": {"a": 4.973, "b": 3.723, "c": 6.447, "beta": 92.32}, "sites": [["Pd", "1a", 0, 0, 0], ["Ir", "1f", 0, 0.5, 0.5], ["Se", "2m", 0.2661, 0, 0.3563], ["Se", "2n", 0.2516, 0.5, 0.8377]], "relaxed_in": "r²SCAN+rVV10", "starting_structure": "a calculated one from the Alexandria database"}, "ground_state": {"method": "r²SCAN+rVV10", "program": "dft", "energy_above_hull_meV_per_atom": 15, "magnetic_order": "none"}, "notes_on_the_results": {"notes": ["The plasma frequency is 4.28 eV at 11° from [101], 3.45 along b and 2.52 at 25° from [10−1], with a root mean square of 3.49. On their own k-mesh, these sums have 0.28 states per eV and atom at the Fermi level.", "The resistivity times λ is 18.6 × 10⁻¹⁶ Ω m² at 10° from [101], 23.8 along b and 38.9 at 25° from [10−1], with a harmonic mean of 24.7."]}, "run_times": {"this_property": ["r²SCAN+rVV10 single point with band energies, 5 runs (6 atoms, 378 k-points): from 5 s (bands at 180 k-points) to 15 s (bands at 1,278 k-points) on 16 vCPUs (AMD EPYC), summing to 48 s.", "BoltzTraP2, band interpolation and Boltzmann transport, 3 runs (6 atoms, 4 bands): from 5 s (180 irreducible k-points) to 10 s (1,278 irreducible k-points) on 4 vCPUs (AMD EPYC), summing to 20 s.", "Together these used 14 vCPU-minutes."]}}